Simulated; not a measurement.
{"formula": "Zr5Ni", "space_group": "Cm", "property": "relaxed structure and formation energy", "method": {"name": "r²SCAN", "program": "dft", "known_error": "On alloys and other crystals with few anions or none in our tests, it missed measured formation enthalpies by 0.05 eV per atom and volumes by 1.5% on average. Its competing phases and elements may have used any of our builds. Put on one zero, their energies agreed within 0.13 meV per atom in nine of ten, but about one magnetic run in fifty ended in another state."}, "notes": ["A learned potential took the relaxation's first steps, and DFT finished it. No distortion of lower symmetry was looked for, except any that an order of spins or orbitals brings, so the crystal may be unstable against one.", "The hull is built from a list of measured and predicted phases of these elements, in the same method. Most of those were relaxed by a learned potential and then loosely by DFT, which in a few left the potential's cell as it was.", "In our tests the cohesive energies of 22 transition metals missed by 0.4 eV per atom on average, and a compound carries its elements' errors in proportion.", "The states at the Fermi level are averaged over about 0.1 eV.", "A label such as Zr1 counts that element's sites, in the structure's order.", "The formation energy is relative to ω-Zr (lower in r²SCAN than its usual form) and ferromagnetic fcc Ni."], "caution": "Some of these results are doubtful; see the notes after them.", "values": {"formation_energy_eV_per_atom": -0.088, "energy_above_hull_meV_per_atom": 64, "cohesive_energy_eV_per_atom": 5.61, "band_gap_eV": 0.0, "states_at_fermi_level_per_eV_per_atom": 1.2, "unenhanced_sommerfeld_coefficient_mJ_per_K2_per_mol_of_atoms": 2.82, "density_g_per_cm3": 6.75, "volume_Å3_per_atom": 21.12, "magnetic_order": "none", "dimensions_of_bonding": 3, "is_polar": true, "nearest_neighbours_Å": {"Zr–Ni": 2.62, "Zr–Zr": 3.05}, "neighbours": {"Zr1": "11 Zr at 3.05 to 3.41 Å and 2 Ni at 3.54 Å", "Zr2": "3 Ni (2 at 2.66 and 1 at 3.33 Å, the nearest two 75° apart) and 10 Zr at 3.05 to 3.43 Å", "Zr3": "2 Ni at 2.63 Å (75° apart) and 10 Zr at 3.06 to 3.50 Å", "Zr4": "2 Ni at 2.62 Å (76° apart) and 11 Zr at 3.12 to 3.50 Å", "Zr5": "12 Zr at 3.12 to 3.41 Å and 1 Ni at 3.31 Å", "Ni": "10 Zr (6 at 2.62 to 2.66 and 4 at 3.31 to 3.54 Å) and 2 Ni at 3.22 Å"}, "lowest_mixture_of_other_formulas": [{"formula": "Zr2Ni", "space_group": "I4/mcm", "share_of_atoms": 0.5, "formation_energy_eV_per_atom": -0.305, "structure_is_from": "the Materials Project"}, {"formula": "Zr", "share_of_atoms": 0.5}], "energy_above_that_mixture_meV_per_atom": 64}, "structure": {"cell": {"a": 10.846, "b": 3.216, "c": 7.661, "beta": 108.48}, "sites": [["Zr", "2a", 0, 0, 0], ["Zr", "2a", 0.0416, 0, 0.413], ["Zr", "2a", 0.2973, 0, 0.1538], ["Zr", "2a", 0.3703, 0, 0.6323], ["Zr", "2a", 0.6733, 0, 0.7791], ["Ni", "2a", 0.7271, 0, 0.3775]], "relaxed_in": "r²SCAN", "before_relaxation": {"source": "a calculated one from the Alexandria database", "space_group": "Cm", "cell": {"a": 10.865, "b": 3.227, "c": 7.668, "beta": 108.34}, "sites": [["Zr", "2a", 0, 0, 0], ["Zr", "2a", 0.0381, 0, 0.4139], ["Zr", "2a", 0.2981, 0, 0.15], ["Zr", "2a", 0.369, 0, 0.6337], ["Zr", "2a", 0.6722, 0, 0.7787], ["Ni", "2a", 0.725, 0, 0.3755]]}}, "notes_on_the_results": {"notes": ["Another structure of this formula, one from Alexandria in space group P4/mmm, lies 3 meV per atom below the crystal, which counts as a tie, and has nearly the same volume.", "No lower state came from starting with parallel or opposed spins."]}, "run_times": {"relaxation_and_ground_state": ["The learned potential PET-OMat, first guess at the structure, which DFT may not use (6 atoms): 7 s on 4 vCPUs (AMD EPYC).", "r²SCAN single point, 19 runs (6 atoms): from 9 s (288 k-points, light settings) to 40 s (288 k-points, spin-polarised, light settings) on 4 vCPUs, summing to 8.5 min.", "r²SCAN single point, 2 runs (12 atoms, 144 k-points, spin-polarised, light settings): 31 to 32 s each on 16 vCPUs (Intel Xeon).", "r²SCAN relaxation (6 atoms, 375 k-points, 6 steps): 30 s on 16 vCPUs (Intel Xeon).", "r²SCAN single point with band energies (6 atoms, 400 k-points, bands at 451 k-points): 19 s on 16 vCPUs (Intel Xeon).", "Together these used 64 vCPU-minutes."]}}